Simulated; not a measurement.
{"formula": "Zr4InGeC2", "space_group": "P-6m2", "property": "relaxed structure and formation energy", "method": {"name": "r²SCAN", "program": "dft", "known_error": "On alloys and other crystals with few anions or none in our tests, it missed measured formation enthalpies by 0.05 eV per atom and volumes by 1.5% on average. Its competing phases and elements may have used any of our builds. Put on one zero, their energies agreed within 0.13 meV per atom in nine of ten, but about one magnetic run in fifty ended in another state."}, "notes": ["A learned potential took the relaxation's first steps, and DFT finished it. No distortion of lower symmetry was looked for, except any that an order of spins or orbitals brings, so the crystal may be unstable against one.", "The hull is built from a list of measured and predicted phases of these elements, in the same method. Most of those were relaxed by a learned potential and then loosely by DFT, which in a few left the potential's cell as it was.", "In our tests the cohesive energies of 22 transition metals missed by 0.4 eV per atom on average, and a compound carries its elements' errors in proportion.", "The states at the Fermi level are averaged over about 0.1 eV.", "A label such as Zr1 counts that element's sites, in the structure's order.", "Our list of phases has no other structure of this formula, so none was compared."], "values": {"formation_energy_eV_per_atom": -0.864, "energy_above_hull_meV_per_atom": 42, "cohesive_energy_eV_per_atom": 6.4, "band_gap_eV": 0.0, "states_at_fermi_level_per_eV_per_atom": 0.35, "unenhanced_sommerfeld_coefficient_mJ_per_K2_per_mol_of_atoms": 0.83, "density_g_per_cm3": 6.84, "volume_Å3_per_atom": 17.49, "magnetic_order": "none", "dimensions_of_bonding": 3, "is_polar": false, "nearest_neighbours_Å": {"Zr–C": 2.3, "Zr–Ge": 2.9, "Zr–In": 3.17}, "neighbours": {"Zr1": "3 C at 2.31 Å, 3 Ge at 2.90 Å and 9 Zr (3 at 3.17 and 6 at 3.36 Å)", "Zr2": "3 C at 2.30 Å, 9 Zr (3 at 3.17 and 6 at 3.36 Å) and 3 In at 3.17 Å", "In": "6 Zr at 3.17 Å and 6 In at 3.36 Å [anticuboctahedron]", "Ge": "6 Zr at 2.90 Å [distorted trigonal prism]", "C": "6 Zr (3 at 2.30 and 3 at 2.31 Å) [CZr₆ octahedron, angles 87 to 94°]"}, "shortest_distances_of_other_pairs_Å": {"Ge–Ge": 3.36}, "lowest_mixture_of_other_formulas": [{"formula": "Zr3InC2", "space_group": "P6_3/mmc", "share_of_atoms": 0.75, "formation_energy_eV_per_atom": -0.916, "structure_is_from": "Alexandria"}, {"formula": "ZrGe", "space_group": "Pnma", "share_of_atoms": 0.25, "formation_energy_eV_per_atom": -0.875, "structure_is_from": "the Materials Project"}], "energy_above_that_mixture_meV_per_atom": 42}, "structure": {"cell": {"a": 3.355, "c": 14.354}, "sites": [["Zr", "2g", 0, 0, 0.3494], ["Zr", "2h", "1/3", "2/3", 0.175], ["In", "1a", 0, 0, 0], ["Ge", "1d", "1/3", "2/3", 0.5], ["C", "2i", "2/3", "1/3", 0.2611]], "relaxed_in": "r²SCAN", "before_relaxation": {"source": "a calculated one from the Open Quantum Materials Database", "space_group": "P-6m2", "cell": {"a": 3.36, "c": 14.435}, "sites": [["Zr", "2g", 0, 0, 0.3479], ["Zr", "2h", "1/3", "2/3", 0.1738], ["In", "1a", 0, 0, 0], ["Ge", "1d", "1/3", "2/3", 0.5], ["C", "2i", "2/3", "1/3", 0.2595]]}}, "notes_on_the_results": {"notes": ["Through its 3 C, each Zr shares edges with 3 Zr, and corners with 9 Zr (Zr–C–Zr 93 to 179°). That count leaves out In and Ge.", "The formation energy is relative to ω-Zr (lower in r²SCAN than its usual form), tetragonal In, diamond Ge and graphite.", "No lower state came from starting with parallel spins."]}, "run_times": {"relaxation_and_ground_state": ["The learned potential PET-MAD, first guess at the structure, which DFT may not use (8 atoms): 11 s on 4 vCPUs (Intel Xeon).", "r²SCAN single point, 5 runs (8 atoms): from 8 s (363 k-points, light settings) to 18 s (900 k-points) on 4 vCPUs (AMD EPYC), summing to 71 s.", "r²SCAN relaxation (8 atoms, 363 k-points, 5 steps): 17 s on 4 vCPUs (AMD EPYC).", "r²SCAN single point with band energies (8 atoms, 432 k-points, bands at 150 k-points): 28 s on 4 vCPUs (AMD EPYC).", "Together these used 8.5 vCPU-minutes."]}}